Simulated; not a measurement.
{"formula": "CdSiAsP", "space_group": "Cc", "property": "point defect", "of": {"defect": "As on P's site"}, "method": {"name": "HSE06 supercell at one k-point, with the atoms held where r²SCAN left them after a search in PBEsol, and corrected for its size", "program": "VASP 6.6.1, with our DFT code for the band gap and the permittivities, and pydefect 0.10.1 for the correction"}, "notes": ["Charges from +4 to −2 were calculated, in a supercell of 48 atoms whose images lie 10.6 Å apart. There, at one mean-value k-point, away from Γ, VASP relaxed 24 defect structures with PBEsol, and then, with r²SCAN, the best at each charge that the defect held. A relaxation stops, often at its first step in the second functional, once it is predicted to gain under 4 meV more in the first or 8 meV in the second, and that gain is counted. One that runs out of steps may have up to 50 meV left. The size correction (after Kumagai and Oba) uses a static permittivity of 12.5 to 13.2 by axis.", "An electron that might trap itself beside it wasn't sought. Only the nearest neighbours are listed, so longer bonds may be left out.", "The remaining notes are on the crystal's structure and ground state.", "The gap in r²SCAN is typically 20 to 30% too narrow, by our tests."], "values": {"host_band_gap_eV": 1.82, "stable_charges": [0], "transition_levels": []}, "structure": {"cell": {"a": 8.217, "b": 8.213, "c": 6.694, "beta": 127.05}, "sites": [["Cd", "4a", 0, 0.1332, 0], ["Si", "4a", 0.0128, 0.38, 0.5], ["As", "4a", 0.1545, 0.1443, 0.7493], ["P", "4a", 0.1121, 0.3991, 0.251]], "relaxed_in": "r²SCAN", "starting_structure": "a calculated one from the Open Quantum Materials Database"}, "ground_state": {"method": "r²SCAN", "program": "our DFT code", "energy_above_hull_meV_per_atom": 3, "magnetic_order": "none"}, "notes_on_the_results": {"notes": ["VASP then ran HSE06 on two of the defect's structures and on the perfect cell, with the atoms held. Those are the states that were stable in r²SCAN or might become so, and the hybrid hasn't tested any other charge. The valence-band top is the perfect cell's highest level, moved by r²SCAN's step from its k-point to the true top, and the gap of 1.8 eV is HSE06's by our DFT code.", "The defect is neutral at every Fermi level, with no level found in the gap. No positive state was found to be stable in the gap (though the crossing (+1/0) lies only 0.36 eV inside the valence band). No negative state was found to be stable in the gap.", "Counting from the valence-band top, the study from r²SCAN's energies, in the same gap, has no level in the gap.", "At a charge of 0, it has 2 Si at 2.35 Å and 2 Cd at 2.64 Å, where P had 2 Si at 2.26 Å and 2 Cd at 2.57 Å."], "on_the_method": {"known_error": "This sort of defect wasn't checked systematically, but donors' levels deeper than 0.1 eV were 0.3 eV from measured ones on average, and anion vacancies' 0.5 eV."}}, "run_times": {"this_property": ["Our DFT code, r²SCAN single point (8 atoms, 60 k-points): 10 s on 4 vCPUs (AMD EPYC).", "Our DFT code, HSE06 single point with band energies (8 atoms, 80 k-points, bands at 4 k-points): 86 s on 16 vCPUs (AMD EPYC).", "Our DFT code, r²SCAN single point with band energies (8 atoms, 5×5×5 k-mesh, bands at 4 k-points): 13 s on 4 vCPUs (AMD EPYC).", "Our DFT code, r²SCAN DFPT Γ-point phonons, permittivity and Born charges with their ground state (8 atoms, 128 k-points, further k-points of its own for the field's response): 90 s on 16 vCPUs (AMD EPYC).", "pydefect, finite-size charge corrections, 26 runs: 2 to 3 s each on 4 vCPUs (AMD EPYC), summing to 63 s.", "Its runs, timed or not, include those on the perfect crystal, and the semilocal search for the defect's structures."]}}